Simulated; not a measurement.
{"formula": "NaH2SI", "space_group": "Pmma", "property": "band gap", "method": {"name": "HSE06, without phonons or spin–orbit coupling, but for the values that name the coupling", "program": "dft", "known_error": "In our tests on crystals other than halides to which it gave 4 to 6 eV, HSE06 missed 14 measured band gaps by 0.4 eV on average, nearly always too narrow, and 28 edges of absorption by as much, either way."}, "notes": ["HSE06's band edges were sought on its k-mesh, at points where the ground state's bands lie at or near their edges, and where its own levels pointed to a narrower gap. So a place that symmetry doesn't fix is usually taken from those bands, and is only rough.", "The change that spin–orbit coupling makes to the gap is from HSE06 made self-consistent with it.", "Coordinates of k are in the reciprocal axes of the conventional cell."], "structure": {"cell": {"a": 7.875, "b": 4.485, "c": 6.617}, "sites": [["Na", "2a", 0, 0, 0], ["H", "4k", 0.25, 0.2172, 0.4635], ["S", "2e", 0.25, 0, 0.3215], ["I", "2f", 0.25, 0.5, 0.8337]], "relaxed_in": "r²SCAN+rVV10", "starting_structure": "a calculated one, made by putting other elements into a structure from the Materials Project or the Crystallography Open Database and relaxing it with the learned potential PET-OMat"}, "values": {"band_gap_eV": 4.94, "gap_type": "indirect, but nearly direct", "valence_top_at": "near k = (0.29, 0, 0)", "conduction_bottom_at": "Γ", "least_direct_gap_eV": 4.95, "least_direct_gap_at": "Γ", "band_gap_with_spin_orbit_eV": 4.66, "least_direct_gap_with_spin_orbit_eV": 4.68}, "ground_state": {"method": "r²SCAN+rVV10", "program": "dft", "energy_above_hull_meV_per_atom": 26, "band_gap_eV": 4.41, "band_gap_with_spin_orbit_eV": 4.17, "magnetic_order": "none"}, "notes_on_the_results": {"notes": ["At their nearest, the two edges' k-points lie 0.23 Å⁻¹ apart."]}, "run_times": {"this_property": ["HSE06 single point with band energies, 2 runs (10 atoms): 7 s (24 k-points, bands at 2 k-points) and 11 s (45 k-points, bands at 10 k-points) on 16 vCPUs (AMD EPYC).", "HSE06+SOC single point with band energies (10 atoms, 24 k-points, bands at 2 k-points): 34 s on 16 vCPUs (AMD EPYC).", "Together these used 14 vCPU-minutes."]}}